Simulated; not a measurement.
{"formula": "Ca2N2At", "space_group": "C2/c", "property": "relaxed structure and formation energy", "method": {"name": "r²SCAN", "program": "our DFT code", "known_error": "On compounds other than oxides and halides in our tests, it missed measured formation enthalpies by 0.06 eV per atom and volumes by 1.6% on average."}, "notes": ["A learned potential took the relaxation's first steps, and DFT finished it. No distortion of lower symmetry was looked for, except any that an order of spins or orbitals brings, so the crystal may be unstable against one.", "The values with spin–orbit coupling rest on a further run, with no atom moved and the spins started along c. All the others leave it out. In our tests on six compounds, our DFT code and VASP differed by 0.01 eV per atom on average in the coupling's effect on the formation energy.", "The hull is built from a list of measured and predicted phases of these elements, in the same method. Most of those were relaxed by a learned potential and then loosely by DFT, which in a few left the potential's cell as it was.", "Our list of phases has no other structure of this formula, so none was compared.", "Nearly all the compounds of At from which the hull is built are copies of like elements' compounds, so a missing competing phase is likelier than usual.", "Spin–orbit coupling, left out unless a result names it, is strong in At. In our r²SCAN tests it raised four astatides' formation energies by 0.2 eV per At atom, lowered KAtF₄'s by as much, and narrowed the astatides' gaps by up to 0.9 eV.", "Astatine has no stable isotope, so this crystal is radioactive.", "Its gap is called direct or indirect in the zone of the magnetic cell, which is twice as large as the crystal's primitive cell and folds its bands.", "r²SCAN can choose the wrong magnetic order, or give one to a crystal that really has none."], "caution": "Some of these results are doubtful; see the notes after them.", "values": {"formation_energy_eV_per_atom": -0.994, "energy_above_hull_meV_per_atom": 29, "band_gap_eV": 0.14, "gap_is_direct": false, "least_direct_gap_eV": 0.36, "density_g_per_cm3": 4.98, "volume_Å3_per_atom": 21.23, "magnetic_order": "antiferromagnetic", "kind_of_order_is_decided_in_this_method": true, "net_moment_μB_per_formula_unit": 0.0, "formation_energy_with_spin_orbit_eV_per_atom": -0.948, "band_gap_with_spin_orbit_eV": 0.13, "dimensions_of_bonding": 3, "is_polar": false, "nearest_neighbours_Å": {"N–N": 1.33, "Ca–N": 2.25, "Ca–At": 3.36}, "neighbours": {"Ca": "5 N at 2.25 to 2.94 Å, 2 Ca at 3.33 Å and 3 At (1 at 3.36, 1 at 3.39 and 1 at 3.48 Å) [1 more N at 3.56 Å]", "N": "1 N at 1.33 Å and 5 Ca at 2.25 to 2.94 Å", "At": "6 Ca (2 at 3.36, 2 at 3.39 and 2 at 3.48 Å)"}, "lowest_mixture_of_other_formulas": [{"formula": "CaN2", "space_group": "I4/mmm", "share_of_atoms": 0.45, "formation_energy_eV_per_atom": -0.648, "structure_is_from": "the Materials Project"}, {"formula": "Ca3NAt3", "space_group": "C2/m", "share_of_atoms": 0.35, "formation_energy_eV_per_atom": -1.391, "structure_is_by_analogy": true}, {"formula": "Ca2NAt", "space_group": "P6_3/mmc", "share_of_atoms": 0.2, "formation_energy_eV_per_atom": -1.226, "structure_is_by_analogy": true}], "energy_above_that_mixture_meV_per_atom": 29}, "structure": {"cell": {"a": 15.089, "b": 4.27, "c": 6.712, "beta": 100.91}, "sites": [["Ca", "8f", 0.1662, 0.2248, 0.1677], ["N", "8f", 0.2277, 0.3738, 0.5248], ["At", "4e", 0, 0.7479, 0.25]], "relaxed_in": "r²SCAN", "before_relaxation": {"source": "a guess, made by putting other elements into another crystal's structure, with its cell estimated from like compounds, by learned potentials and a fit to DFT's volumes", "space_group": "C2/c", "cell": {"a": 15.422, "b": 4.198, "c": 6.799, "beta": 100.69}, "sites": [["Ca", "8f", 0.1665, 0.2132, 0.1541], ["N", "8f", 0.2277, 0.3688, 0.5277], ["At", "4e", 0, 0.7406, 0.25]]}}, "notes_on_the_results": {"notes": ["Through its 5 N, Ca shares faces with 2 Ca, edges with 5 Ca, and corners with 4 Ca (Ca–N–Ca 110 to 120°). That count leaves out At.", "The formation energy is relative to fcc Ca, N₂ molecules and solid At₂ (a calculated form, as the solid has never been made).", "The relaxed crystal is itself among the listed phases, one built by analogy with a form of Ca₂N₂I.", "In its magnetic order, a distortion shifts atoms by up to 0.01 Å, which is averaged out in the structure that is given.", "Spin–orbit coupling changes the gap by at most a third, and on average narrows the direct gaps by under a third of the least one, so the bands are taken not to be inverted by it.", "In r²SCAN, a gap as narrow as this crystal's is often half the real one, or less."]}, "run_times": {"relaxation_and_ground_state": ["The learned potential PET-MAD, first guess at the structure, which DFT may not use (10 atoms): 14 s on 4 vCPUs (AMD EPYC).", "Our DFT code, r²SCAN single point, 2 runs (10 atoms): 20 s (48 k-points, spin-polarised) and 27 s (160 k-points, light settings) on 4 vCPUs.", "Our DFT code, r²SCAN single point, 13 runs: from 21 s to 6.0 min (both of those: 10 atoms, 160 k-points, spin-polarised, light settings) on 16 vCPUs, summing to 16 min.", "Our DFT code, r²SCAN relaxation, 5 runs: from 29 s (10 atoms, 200 k-points, 10 steps) to 15 min (20 atoms, 96 k-points, spin-polarised, 16 steps) on 16 vCPUs, summing to 35 min.", "Our DFT code, r²SCAN single point with band energies, 4 runs (20 atoms, spin-polarised): from 2.3 min (36 k-points, bands at 15 k-points) to 11 min (280 k-points, bands at 190 k-points) on 16 vCPUs (Intel Xeon), summing to 27 min.", "Our DFT code, r²SCAN+SOC single point with band energies, 2 runs (20 atoms, 36 k-points): 12 min (bands at 15 k-points) and 45 min (with a search for the band edges over many further k-points) on 16 vCPUs (Intel Xeon).", "Together these used 36 vCPU-hours."]}}